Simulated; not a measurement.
{"formula": "LaRhAl6", "space_group": "P4/mmm", "property": "orbital make-up of the electronic states", "method": {"name": "r²SCAN, with Löwdin's projections of the states", "program": "our DFT code", "known_error": "In our tests on 61 crystals, our DFT code and VASP agreed within 0.05 eV on a centre and 1 point on a share nine times in ten, but another choice of orbitals often changes a share by 10 to 60% of itself, and typically moves a centre by 0.1 eV, or by 0.3 for an early metal's d and 0.7 for a metal's p."}, "notes": ["Our DFT code projects the states on free atoms' orbitals, made orthogonal by Löwdin's method, and our own script averages over energy, so counts and shares are approximate.", "A shell's centre is the mean energy of the middle 80% of its filled states, over all its element's atoms, and its marks are the means around their 10% and 90% points. Its count includes its share of the bonds, so a formally empty shell has one too.", "Energies are from the Fermi level, and states are counted down to −12 eV, or −17 for La 5d and Al 3p. A shell may have gaps between its marks, so its centre is a mean and needn't be a level. Weight in a distant band can pull a mark far out, and the centre too.", "Densities of states are of both spins, and are converged to about 5%, except beside narrow peaks and in dips. Those at the Fermi level are averaged over about 0.1 eV, so beside a steep edge they take in its tail.", "The rest of the states lies in shells that aren't named, such as most elements' outer s, or in no orbital, as between the atoms. Most metals' empty p shells aren't projected on, so their neighbours' counts and shares take in part of that weight.", "The d shell of La is wide enough to take in part of the neighbours' states, so its weight in the filled states and at the Fermi level can be too high.", "The f shell of La is empty in the free atom, so its count is mixed in from other states, and its weight in the filled states and at the Fermi level depends much on the projection."], "values": {"filled_shells": {"La 5d": {"electrons_per_atom": 2.3, "centre_eV": -2.28, "lower_mark_eV": -6.0, "upper_mark_eV": -0.5}, "La 4f": {"electrons_per_atom": 0.2, "centre_eV": -1.37, "lower_mark_eV": -4.2, "upper_mark_eV": -0.2}, "Rh 4d": {"electrons_per_atom": 8.6, "centre_eV": -3.01, "lower_mark_eV": -4.7, "upper_mark_eV": -1.3}, "Al 3p": {"electrons_per_atom": 2.1, "centre_eV": -3.18, "lower_mark_eV": -7.0, "upper_mark_eV": -0.8}}, "states_at_the_fermi_level_per_eV_per_atom": 0.28, "mean_states_per_eV_per_atom_in_ranges_from_the_fermi_level": {"−1.5 to 0 eV": 0.47, "−0.3 to 0 eV": 0.31, "0 to 0.3 eV": 0.29, "0 to 1.5 eV": 0.31}, "shares_at_the_fermi_level_percent": {"Al 3p": 59, "La 5d": 17, "Rh 4d": 10, "La 4f": 4, "the rest": 11}, "states_at_the_fermi_level_per_eV_per_atom_of_its_element": {"La 5d": 0.37, "La 4f": 0.091, "Rh 4d": 0.23, "Al 3p": 0.22}}, "structure": {"cell": {"a": 4.282, "c": 8.408}, "sites": [["La", "1a", 0, 0, 0], ["Rh", "1b", 0, 0, 0.5], ["Al", "2h", 0.5, 0.5, 0.1492], ["Al", "4i", 0, 0.5, 0.3387]], "relaxed_in": "r²SCAN", "starting_structure": "a calculated one from the Open Quantum Materials Database"}, "ground_state": {"method": "r²SCAN", "program": "our DFT code", "energy_above_hull_meV_per_atom": 17, "magnetic_order": "none"}, "notes_on_the_results": {"notes": ["Within 1.5 eV of the Fermi level the density of states, per eV and atom and averaged over about 0.1 eV, is highest (0.79) at the upper end of that range. Within 1.5 eV of the Fermi level it is lowest (0.19) at +0.70 eV."]}, "run_times": {"this_property": ["Our DFT code, r²SCAN single point with density of states (8 atoms, 320 k-points, 1,800-point k-mesh for the density of states): 8 s on 16 vCPUs (AMD EPYC)."]}}